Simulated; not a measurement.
{"step": "Si–Si + H₂ → Si–H + H–Si", "site": "a vacancy of O", "place": "5.4 Å into the amorphous SiO₂ from interface 1, amorphous ZrO₂ under amorphous SiO₂", "stack": "amorphous ZrO₂ on amorphous SiO₂", "series": ["the step Si–Si + H₂ → Si–H + H–Si, at the O vacancy of amorphous SiO₂ in a stack of amorphous ZrO₂ on amorphous SiO₂, by its depth at interface 1, amorphous ZrO₂ under amorphous SiO₂", "Si–Si + H₂ → Si–H + H–Si, at the vacancy that O168 leaves in a stack of amorphous HfO₂ on amorphous SiO₂, and in stacks of the same bonding, by the share of Zr among Hf and Zr"], "model": "The clean cell has 225 atoms and is 11.0 × 11.0 Å in the plane. It repeats 12 Å of amorphous ZrO₂ and 12 Å of amorphous SiO₂, with no vacuum. The periodic stack has 12 Å of amorphous ZrO₂ and 12 Å of amorphous SiO₂, with two abrupt interfaces and no hydrogen. Both glasses were melted and quenched together, with walls to keep their cations from mixing, on the learned potential NEP89, and then annealed on the learned potential PET-MAD, while a restraint kept the layers from polarising along the normal. This one was chosen from 12 that r²SCAN relaxed, by their energies, gaps, built-in fields and odd coordinations. It was made with Hf, of which Zr then replaced all. r²SCAN aged it by keeping whichever of 483 local disturbances lowered it, and relaxed its atoms and its period at a fixed area. It is one model of many possible local structures.", "method": "Plane-wave PAW DFT in our DFT code, with waves that fade out about a cutoff of 510 eV and end at 561, the one k-point (¼, ¼, ¼) and 0.01 eV of Gaussian smearing. A model of springs sketched routes for this step, with its possible partners and the sides from which they meet. A learned potential followed those, and proposed 2 routes. The meta-GGA r²SCAN took a single point at each one's top, and relaxed the ends of each, with all atoms free in a fixed lattice. It ran a climbing-image nudged elastic band of five inner images on 2 of them, and the one with about the lowest top is given, with a preference for the named bonds and for low ends. The screened hybrid HSE06 then relaxed that route's ends and band again. The values in the double range-separated hybrid HISS are single points on HSE06's structures. The values in r²SCAN+rVV10 and the GGA RPBE are single points on r²SCAN's structures. The periodic images of each stage's fitted dipole are removed by this study's own model of layered dielectrics. Every functional's start, top and end were solved with a search for lower electronic states. This is one step at one site of one model, and another mechanism can be lower. The energies have no vibrations, tunnelling or temperature.", "known_errors": "Against 10 measured activation energies of H₂'s reaction with dangling bonds and of the H's loss, with zero-point terms, HSE06 was 0.35 eV off on average (16% of their size). That missed our marks, but beat predicting no change between like cases. The others' mean misses were: HISS 0.36 eV (17%), r²SCAN 0.39 eV (18%). At the Si and Ge of a channel, its barriers counted from H₂ in the gas were on average 0.33 eV too low (21%), and its energies to free an H atom 0.48 eV too high (18%). Some of the measured barriers count from H₂ dissolved in the oxide, which could move that first error by 0.1 eV (6%) either way. Those are all in Si, SiGe, SiC or SiO₂, and no other material's, passivant's or step's energy was checked. In 162 cases drawn at random, a wider search from another seed found a top over 0.1 eV lower in r²SCAN for 11, by up to 1.05 eV (65% of its barrier). In 124 cases, VASP's r²SCAN barrier on the same structures differed by 0.01 eV on average (0.9%). A site alone was relaxed once from the clean stack's structure, with no search for lower forms. ", "notes": ["In HSE06 and r²SCAN an atom over 5 Å away moves by over 0.4 Å between the ends, so the energies may include a change in the stack itself.", "The two paths differ in whether Zr6–O79 changes, so some of the functionals' spread may come from that."], "conventions": "The reaction energy is the end's less the start's. Each is this route's own local minimum, with the reactants or the products side by side, and their lowest form can lie well under it. Atoms keep their numbers in the clean stack, but for added ones and the site's own H, which follow those, and z runs across the layers. Each near atom is given in one periodic image, so a bond may cross the cell's edge. An IAO charge is an atom's charge in our DFT code's intrinsic atomic orbitals.", "bonds_in_HSE06": {"broken": ["Zr9–O204", "Zr11–O69", "Zr20–O50", "Zr28–O89", "Si121–Si139", "H226–H227"], "formed": ["Zr9–O100", "Zr14–O50", "Zr39–O105", "Si121–H226", "Si139–H227"]}, "barrier_eV": {"HSE06": 2.43, "HISS": 2.64, "r²SCAN": 2.36, "r²SCAN+rVV10": 2.38, "RPBE": 2.22}, "reverse_barrier_eV": {"HSE06": 2.41, "HISS": 2.72, "r²SCAN": 2.27, "r²SCAN+rVV10": 2.29, "RPBE": 1.9}, "reaction_energy_eV": {"HSE06": 0.02, "HISS": -0.08, "r²SCAN": 0.1, "r²SCAN+rVV10": 0.09, "RPBE": 0.33}, "eV over the neutral site alone and H₂ in the gas": {"start": {"HSE06": 0.52, "HISS": 0.46, "r²SCAN": 0.41, "r²SCAN+rVV10": 0.29, "RPBE": 0.83}, "top": {"HSE06": 2.95, "HISS": 3.1, "r²SCAN": 2.77, "r²SCAN+rVV10": 2.68, "RPBE": 3.06}, "end": {"HSE06": 0.54, "HISS": 0.37, "r²SCAN": 0.5, "r²SCAN+rVV10": 0.38, "RPBE": 1.16}}, "agreement_of_the_functionals": {"spread_of_the_barrier": "0.42 eV, or 17% of HSE06's barrier", "all_give_the_reaction_energy_one_sign": false}, "paths": {"HSE06": {"distance_along_it_angstrom": [0.0, 2.09, 4.66, 6.22, 7.75, 9.83, 12.01], "uncorrected_energy_eV": [0.0, 0.85, 0.99, 2.44, 1.94, 0.15, 0.02], "lengths_angstrom": {"Zr9–O100": [3.27, 3.13, 3.17, 3.18, 3.17, 3.06, 2.65], "Zr9–O204": [2.52, 2.54, 2.53, 2.53, 2.53, 2.62, 3.0], "Zr11–O69": [2.58, 2.6, 2.59, 2.53, 2.54, 2.74, 3.22], "Zr14–O50": [2.92, 2.92, 2.92, 2.93, 2.93, 2.92, 2.29], "Zr20–O50": [2.34, 2.32, 2.33, 2.31, 2.32, 2.36, 3.09], "Zr28–O89": [2.56, 2.59, 2.57, 2.56, 2.62, 2.92, 3.12], "Zr39–O105": [2.95, 2.94, 2.95, 2.96, 2.91, 2.68, 2.37], "Si121–Si139": [2.34, 2.37, 2.35, 2.65, 2.91, 2.96, 3.04], "Si121–H226": [3.42, 2.87, 2.39, 1.78, 1.51, 1.45, 1.45], "Si139–H227": [2.78, 2.28, 2.5, 2.5, 2.06, 1.45, 1.45], "H226–H227": [0.74, 0.73, 0.73, 1.15, 2.13, 2.2, 2.29]}}, "r²SCAN": {"distance_along_it_angstrom": [0.0, 2.14, 4.62, 6.34, 7.94, 10.1, 12.27], "uncorrected_energy_eV": [0.0, 0.88, 1.08, 2.37, 1.76, 0.23, 0.1], "lengths_angstrom": {"Zr6–O79": [3.2, 3.2, 3.21, 3.24, 3.22, 3.12, 2.79], "Zr9–O100": [3.23, 3.07, 3.1, 3.14, 3.13, 2.98, 2.59], "Zr9–O204": [2.53, 2.56, 2.55, 2.54, 2.53, 2.65, 3.02], "Zr11–O69": [2.51, 2.55, 2.53, 2.47, 2.47, 2.72, 3.2], "Zr14–O50": [2.91, 2.9, 2.9, 2.92, 2.91, 2.87, 2.29], "Zr20–O50": [2.34, 2.32, 2.33, 2.31, 2.32, 2.38, 3.07], "Zr28–O89": [2.6, 2.63, 2.61, 2.6, 2.61, 2.93, 3.09], "Zr39–O105": [2.87, 2.86, 2.87, 2.88, 2.87, 2.6, 2.39], "Si121–Si139": [2.34, 2.36, 2.35, 2.65, 2.9, 2.97, 3.07], "Si121–H226": [3.44, 2.89, 2.45, 1.77, 1.49, 1.45, 1.45], "Si139–H227": [2.75, 2.28, 2.63, 2.5, 1.91, 1.45, 1.45], "H226–H227": [0.73, 0.73, 0.74, 1.16, 2.1, 2.21, 2.31]}}}, "hydrogen's_vibrations_in_r²SCAN": {"moving_atoms_with_all_others_held": ["H226", "H227"], "harmonic_modes_per_cm": {"start": [197, 428, 494, 546, 668, 4523], "top": ["452i", 792, 1038, 1111, 1705, 1799], "end": [833, 890, 931, 1136, 2383, 2390], "H₂ in the gas": [4437]}, "zero_point_energy_to_add_eV": {"barrier": {"H": -0.026, "D": -0.018}, "top_over_H₂_in_the_gas": {"H": 0.12, "D": 0.09}, "reverse_barrier": {"H": -0.131, "D": -0.093}, "reaction_energy": {"H": 0.106, "D": 0.075}}}, "rates": {"about": "Estimates as (kT/h) exp(−barrier/kT), with any zero-point term above, and with no entropy or tunnelling. They are for atoms that already lie as at that end, so the supply of a reactant isn't in them. A barrier under 0.15 eV has none, nor has a path with no top between its ends, or an end that is held or that lies over a dip. The isotope ratio is from the harmonic partition functions of the modes above. An error of 0.1 eV is a factor of 18 at 125 °C, and of 6 at 400 °C.", "forward at 125 °C": {"log10_per_second": {"HSE06": -17.5, "HISS": -20.2, "r²SCAN": -16.6, "r²SCAN+rVV10": -16.9, "RPBE": -14.9}, "spread_in_decades": 5.3, "rate_over_that_with_D_for_every_moving_H": 2.3}, "forward at 400 °C": {"log10_per_second": {"HSE06": -4.9, "HISS": -6.4, "r²SCAN": -4.3, "r²SCAN+rVV10": -4.5, "RPBE": -3.3}, "spread_in_decades": 3.1, "rate_over_that_with_D_for_every_moving_H": 2.1}, "reverse at 125 °C": {"log10_per_second": {"HSE06": -15.9, "HISS": -19.9, "r²SCAN": -14.2, "r²SCAN+rVV10": -14.4, "RPBE": -9.5}, "spread_in_decades": 10.4, "rate_over_that_with_D_for_every_moving_H": 3.2}, "reverse at 400 °C": {"log10_per_second": {"HSE06": -3.9, "HISS": -6.2, "r²SCAN": -2.9, "r²SCAN+rVV10": -3.0, "RPBE": -0.1}, "spread_in_decades": 6.1, "rate_over_that_with_D_for_every_moving_H": 2.1}}, "electrons_in_HSE06": {"gap of amorphous ZrO₂, eV": 5.06, "start": {"iao_charges": {"H226": 0.01, "H227": -0.01, "Si121": 1.38, "Si139": 1.39}, "localised orbitals over the valence edge of amorphous ZrO₂": [{"eV": 0.15, "spin": "both", "filling": 1.0, "largest_shares": {"Si121": 0.22, "Si139": 0.22, "O217": 0.12, "O182": 0.1}}]}, "top": {"iao_charges": {"H226": -0.01, "H227": -0.23, "Si121": 1.58, "Si139": 1.6}, "localised orbitals over the valence edge of amorphous ZrO₂": [{"eV": 0.81, "spin": "both", "filling": 1.0, "largest_shares": {"H227": 0.29, "O196": 0.14, "O95": 0.1, "H226": 0.08}}]}, "end": {"iao_charges": {"H226": -0.17, "H227": -0.2, "Si121": 1.56, "Si139": 1.57}, "localised orbitals over the valence edge of amorphous ZrO₂": [{"eV": -0.36, "spin": "both", "filling": 1.0, "largest_shares": {"H227": 0.17, "H226": 0.12, "O51": 0.09, "O165": 0.08}}]}}, "ends_in_HSE06": {"start": [{"atom": "H226", "bonds_angstrom": {"H227": 0.736}}, {"atom": "H227", "bonds_angstrom": {"H226": 0.736}}, {"atom": "Si121", "bonds_angstrom": {"O182": 1.617, "O165": 1.623, "O93": 1.634, "Si139": 2.338}, "bond_angles_degrees": [103.3, 106.5, 106.7, 109.4, 111.7, 118.7]}, {"atom": "Si139", "bonds_angstrom": {"O217": 1.62, "O156": 1.62, "O51": 1.641, "Si121": 2.338}, "bond_angles_degrees": [96.8, 105.1, 107.7, 109.9, 116.7, 119.9]}], "end": [{"atom": "H226", "bonds_angstrom": {"Si121": 1.453}}, {"atom": "H227", "bonds_angstrom": {"Si139": 1.448}}, {"atom": "Si121", "bonds_angstrom": {"H226": 1.453, "O165": 1.594, "O182": 1.607, "O93": 1.621}, "bond_angles_degrees": [102.8, 105.1, 108.0, 110.8, 112.4, 116.8]}, {"atom": "Si139", "bonds_angstrom": {"H227": 1.448, "O51": 1.603, "O217": 1.617, "O156": 1.618}, "bond_angles_degrees": [102.3, 108.2, 109.5, 110.8, 111.9, 113.4]}]}, "near_atoms_in_HSE06_angstrom": {"start": {"H227": [-0.72, 2.18, -0.82], "H226": [-0.38, 2.8, -0.63], "Si134": [0.77, -0.39, -1.58], "O196": [1.6, 0.33, -0.4], "O95": [-0.08, -1.72, -1.3], "O51": [-1.88, 0.34, -0.02], "O58": [-0.12, 0.69, -2.39], "Si139": [-1.74, 0.99, 1.48], "O111": [-0.33, -1.5, 1.8], "Si121": [0.38, 1.38, 2.38], "O182": [1.2, 2.25, 1.28], "Si155": [2.16, 1.82, 0.06], "O93": [1.29, 0.1, 2.85], "O185": [-2.02, -2.68, 0.0], "Si123": [0.88, -1.45, 2.88], "Si124": [-1.36, -2.73, 1.48], "Si129": [-3.0, 0.32, -1.2], "O217": [-2.2, 2.54, 1.39], "O156": [-2.78, 0.16, 2.4], "O192": [2.05, 2.86, -1.16], "O165": [0.31, 2.3, 3.72], "Si151": [-2.08, 4.03, 0.81], "Si126": [1.69, 3.12, -2.71], "O52": [-0.56, 4.58, 0.7], "Si147": [-2.84, -1.11, 3.39], "O72": [0.13, 3.52, -2.92], "O206": [-3.36, 1.82, -1.6], "O197": [-2.7, 4.15, -0.68], "O87": [-1.83, -0.75, 4.61], "Si143": [1.37, 2.45, 4.92], "O50": [-1.62, -3.29, -5.83], "Zr14": [-3.75, -1.65, -6.98], "O100": [4.38, -2.58, -6.44], "Zr20": [-0.28, -5.07, -6.53], "O69": [0.42, -3.3, -7.68], "Zr11": [1.12, -2.84, -10.11], "Zr9": [4.41, -1.73, -9.59], "Zr28": [5.36, 1.37, 10.1], "O204": [2.91, -2.4, -11.5], "Zr39": [-1.44, -3.96, -12.14], "O89": [-5.28, 3.38, 11.65], "O105": [-3.9, 5.42, 12.18]}, "top, those over 0.1 Å from the start": {"H227": [0.0, 0.0, 0.0], "H226": [-0.28, 0.47, 1.01], "Si134": [0.73, -0.31, -1.39], "O196": [2.05, 0.42, -0.66], "O95": [-0.03, -1.78, -1.4], "O51": [-2.24, 0.66, -0.14], "Si139": [-1.86, 0.97, 1.37], "O111": [-0.31, -1.64, 1.89], "Si121": [0.6, 1.34, 2.3], "O182": [1.33, 2.17, 1.17], "Si155": [2.36, 1.88, -0.07], "O93": [1.36, 0.01, 2.79], "Si123": [0.92, -1.54, 2.93], "Si124": [-1.33, -2.84, 1.48], "Si129": [-3.24, 0.36, -1.36], "O217": [-1.88, 2.54, 1.65], "O156": [-2.69, 0.07, 2.37], "O192": [2.13, 3.02, -1.16], "O165": [0.38, 2.23, 3.61], "Si151": [-1.96, 3.94, 0.81], "O52": [-0.47, 4.48, 0.55], "Si147": [-2.8, -1.2, 3.39], "O206": [-3.78, 1.74, -1.92], "O197": [-2.68, 3.72, -0.61]}, "end, those over 0.1 Å from the start": {"H227": [-0.54, 0.22, 0.96], "H226": [-1.03, 1.39, 2.87], "Si134": [0.59, -0.48, -1.61], "O196": [1.54, 0.24, -0.51], "O95": [-0.16, -1.83, -1.2], "O51": [-2.48, -0.09, -0.38], "O58": [-0.44, 0.57, -2.27], "Si139": [-1.95, 0.56, 0.98], "O111": [-0.12, -1.84, 1.91], "Si121": [0.41, 1.47, 2.67], "O182": [0.92, 2.01, 1.25], "Si155": [1.98, 1.71, 0.09], "O93": [1.13, 0.08, 3.1], "O185": [-1.98, -2.87, 0.2], "Si123": [0.94, -1.52, 3.08], "Si124": [-1.23, -3.0, 1.63], "Si129": [-3.41, 0.27, -1.62], "O217": [-2.15, 2.17, 0.93], "O156": [-2.72, -0.14, 2.22], "O192": [1.89, 2.81, -1.07], "O165": [0.84, 2.59, 3.72], "Si151": [-2.06, 3.74, 0.63], "Si126": [1.55, 3.08, -2.62], "O52": [-0.55, 4.31, 0.58], "Si147": [-2.74, -1.26, 3.38], "O72": [0.03, 3.6, -2.81], "O206": [-3.44, 1.83, -1.87], "O197": [-2.7, 4.06, -0.81], "Si143": [1.68, 2.53, 5.06], "O50": [-2.11, -2.86, -5.69], "Zr14": [-3.73, -1.71, -6.82], "O100": [4.29, -2.45, -6.77], "Zr20": [-0.27, -5.18, -6.54], "O69": [0.2, -3.34, -7.39], "Zr11": [1.13, -2.77, -10.42], "Zr9": [4.44, -1.77, -9.33], "Zr28": [5.39, 1.19, 9.98], "O204": [2.83, -2.43, -11.76], "Zr39": [-1.58, -4.11, -12.22], "O89": [-5.12, 3.67, 11.81], "O105": [-3.59, 5.66, 12.13]}}, "other_routes_in_r²SCAN": ["Its top lies 0.50 eV over the given one's, and in it Si121–H226 also forms, Si139–H227 also forms, Si139–H226 doesn't change as named and Si121–H227 doesn't change as named."], "run_times": ["r²SCAN relaxation in our DFT code (225 atoms): 62 s on 16 vCPUs (AMD EPYC).", "r²SCAN single point with a search for lower states in our DFT code, 4 runs (224 to 226 atoms): 164 to 419 s each on 16 vCPUs (AMD EPYC, Intel Xeon).", "sketches of the reaction's routes from a model of springs: 5 s on 2 vCPUs (AMD EPYC).", "searches for saddles and their ends with a learned potential, and not DFT (226 atoms): 27 s on one shared H100.", "r²SCAN single point in our DFT code, 2 runs (226 atoms): 37 to 52 s each on 16 vCPUs (AMD EPYC).", "r²SCAN relaxation of a reaction's end in our DFT code, 5 runs (224 to 226 atoms): 82 to 653 s each on 16 vCPUs (AMD EPYC, Intel Xeon).", "r²SCAN elastic band in our DFT code, 2 runs (226 atoms): 1,576 to 3,567 s each on 16 vCPUs (AMD EPYC).", "r²SCAN single point with a search for lower states in our DFT code (226 atoms): 23 s on one H100.", "HSE06 relaxation in our DFT code (225 atoms): 460 s on 16 vCPUs (AMD EPYC).", "HSE06 single point with a search for lower states in our DFT code (225 atoms): 636 s on 32 vCPUs (AMD EPYC).", "HSE06 relaxation of a reaction's end in our DFT code, 3 runs (224 to 226 atoms): 17 to 21 s each on one H100.", "HSE06 elastic band in our DFT code (226 atoms): 148 s on one H100.", "HSE06 single point with a search for lower states in our DFT code, 4 runs (224 to 226 atoms): 38 to 51 s each on one H100.", "HISS single point with a search for lower states in our DFT code, 4 runs (224 to 226 atoms): 54 to 87 s each on one H100.", "HISS single point with a search for lower states in our DFT code (225 atoms): 663 s on 32 vCPUs (AMD EPYC).", "RPBE single point with a search for lower states in our DFT code, 4 runs (224 to 226 atoms): 96 to 279 s each on 16 vCPUs (AMD EPYC, Intel Xeon).", "RPBE single point with a search for lower states in our DFT code (226 atoms): 14 s on one H100.", "r²SCAN+rVV10 single point with a search for lower states in our DFT code (226 atoms): 11 s on one H100.", "r²SCAN+rVV10 single point with a search for lower states in our DFT code, 4 runs (224 to 226 atoms): 112 to 294 s each on 16 vCPUs (AMD EPYC, Intel Xeon).", "r²SCAN displacements of hydrogen in our DFT code, 3 runs (226 atoms): 224 to 569 s each on 16 vCPUs (AMD EPYC, AMD EPYC 9755, Intel Xeon)."]}